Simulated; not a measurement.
{"property": "binding energies and charge levels of a defect pair", "host": "wurtzite GaN", "formula": "GaN", "space_group": "P6_3mc", "defect": "Be on a site of Ga next to a vacancy of Ga", "symbol": "Be_Ga–v_Ga", "method": "The defects' values and the gaps are calculated by DFT, and not measured. The main ones are the hybrid HSE06's, with r²SCAN's beside them where those were obtained. The program is the DFT code (and for some runs version 0.2.0), a plane-wave PAW code, at 420 eV, with one mean-value k-point in each supercell. In every functional the cell is held at r²SCAN's lattice, and the host's sites and the distances between them are r²SCAN's. At each charge r²SCAN relaxed many starts in the small cell (sites, bonds made or broken, spins and random moves), and the best of those in the main cell. HSE06 then relaxed the best few at the charges that might be stable, with further starts where a carrier might settle on one atom. Charged cells have Kumagai and Oba's correction (Phys. Rev. B 89, 195205), by our own code, with the static permittivity. Band edges are the perfect crystal's in the same functional, a hybrid's from a coarse mesh plus r²SCAN's change to a fine one, and they aren't shifted to the measured gap. As a check of the size, r²SCAN's lowest structures were relaxed again in the large cell. There is no spin–orbit coupling, dispersion term or vibrational energy. Each run's spin is collinear and fixed. Open shells with no net spin were tried only on dangling bonds in a covalent crystal, or where some moments had turned over by themselves. Holes on separate anions were mostly tried only with parallel spins, so their net spin is undecided.", "known_error": "Against 60 measured levels of pairs, most of them in Si and none a deep one in an oxide, this method's HSE06 missed by 0.09 eV on average and by at most 0.42, so close levels or spins may be in the wrong order, and 14 of the 60 came out metastable or at or beyond a band's edge. Against 18 measured binding energies HSE06 missed by 0.21 eV on average and by at most 0.74, nearly always binding too strongly. Other functionals' values weren't checked against measurements. Levels in wide-gap oxides and nitrides are probably less sure, since they move with the share of exact exchange. The large cell moved about 95% of r²SCAN's levels and bindings by 0.09 eV or less, though it tends to move a layered host's further. Searching 61 defects again, with three times the random moves, found a lower state in HSE06 for 5 of them, by 0.2 to 0.5 eV, and at 7 of 183 stable charges.", "definitions": "The two parts are nearest neighbours of their kinds of site, and an interstitial lies beside its partner or on an atom beside it. A binding energy is the separate parts' energy less the pair's, so it's positive where they attract. At a fixed charge the parts share it in the cheapest way that their counted states allow, which may leave a hole (h⁺) or an electron (e⁻) to the crystal. At a given Fermi level each has its own stable charge, and electrons come and go at that level. A neutral defect is the lowest of its neutral state and its charged ones with their carriers given to the crystal, at the band's edge or self-trapped. Each charge has the lowest sites, shape and spin that were found for it, so a level may join states on unlike sites. Levels are thermodynamic. Stable charges, structures and unlabelled values are HSE06's. A level at or just beyond an edge is of a localised state, and may lie inside the real gap, above all where HSE06's is too narrow. Another functional's values are for the same charges, from its own valence band, and may lie outside its own gap. They're left out where no such state was obtained in it, or its lowest isn't counted. A state isn't counted if a carrier has over 30% of its weight spread on the far half of the atoms, so shallow, hydrogen-like levels are missing, and such a donor or acceptor shows as charged across the gap. Nor is one in which the host breaks down at an extreme charge, by joining its anions with more holes than the parts bring or by further atoms leaving their sites, though most that have a milder charge's shape do count, as do most pairs with v_O at +2. Such states weren't searched in full. A state's energy is its cell's less the perfect cell's, with its electrons exchanged at the valence band's top and no reservoir for its atoms. Its nearest atoms are in Å from its middle. An atom's moment is the spin in its share of the cell, which can be a neighbour's dangling bond's. A small v is a vacancy.", "notes_with_values_in_HSE06_unless_they_name_another_method": ["Some of these results are doubtful; see the notes after them."], "band_gap_eV": {"HSE06": 3.2, "r2SCAN": 2.35}, "binding_energies": {"at_fixed_charge": [{"reaction": "Be_Ga(0) + v_Ga(+1) + h⁺ → Be_Ga–v_Ga(+2)", "doubt": "Undecided, since in HSE06 it would move by +0.9 eV with the rearranged states that aren't counted.", "binding_eV": {"HSE06": 1.36}}, {"reaction": "Be_Ga(0) + v_Ga(+1) → Be_Ga–v_Ga(+1)", "binding_eV": {"HSE06": 0.8, "r2SCAN": 0.4}}, {"reaction": "Be_Ga(-1) + v_Ga(+1) → Be_Ga–v_Ga(0)", "binding_eV": {"HSE06": 0.61, "r2SCAN": 0.56, "r2SCAN_in_the_large_cell": 0.55}}, {"reaction": "Be_Ga(-1) + v_Ga(0) → Be_Ga–v_Ga(-1)", "binding_eV": {"HSE06": 0.27, "r2SCAN": 0.18, "r2SCAN_in_the_large_cell": 0.17}}, {"reaction": "Be_Ga(-1) + v_Ga(-1) → Be_Ga–v_Ga(-2)", "binding_eV": {"HSE06": -0.02, "r2SCAN": -0.1, "r2SCAN_in_the_large_cell": -0.11}}, {"reaction": "Be_Ga(-1) + v_Ga(-2) → Be_Ga–v_Ga(-3)", "binding_eV": {"HSE06": -0.35, "r2SCAN": -0.4, "r2SCAN_in_the_large_cell": -0.43}}, {"reaction": "Be_Ga(-1) + v_Ga(-3) → Be_Ga–v_Ga(-4)", "binding_eV": {"HSE06": -1.26, "r2SCAN": -1.26, "r2SCAN_in_the_large_cell": -1.23}}], "by_fermi_level_in_HSE06": [{"fermi_level": "the valence band's top", "reaction": "Be_Ga(0) + v_Ga(+1) → Be_Ga–v_Ga(+2) + e⁻", "doubt": "Undecided, since in HSE06 it would move by +1.7 eV with the rearranged states that aren't counted.", "binding_eV": {"HSE06": 1.36}}, {"fermi_level": "mid-gap", "reaction": "Be_Ga(-1) + v_Ga(-1) → Be_Ga–v_Ga(-1) + e⁻", "binding_eV": {"HSE06": 0.09}}, {"fermi_level": "the conduction band's bottom", "reaction": "Be_Ga(-1) + v_Ga(-3) → Be_Ga–v_Ga(-4)", "binding_eV": {"HSE06": -1.26}}], "between_neutral_defects_in_HSE06": {"binding_eV": {"HSE06": 0.92}, "with_their_carriers_in_the_crystal": []}, "further_apart_in_r2SCAN": {"charge": -4, "about": "Some pairings beyond nearest neighbours, on the nearest pair's kinds of site, each relaxed once at its spin, with no search. A negative energy means that it's bound more strongly.", "pairings": [{"sites_apart_Å": 4.5, "energy_above_the_nearest_pair_eV": {"r2SCAN": -0.43}}, {"sites_apart_Å": 4.5, "energy_above_the_nearest_pair_eV": {"r2SCAN": -0.37}}, {"sites_apart_Å": 4.5, "energy_above_the_nearest_pair_eV": {"r2SCAN": -0.35}}, {"sites_apart_Å": 4.5, "energy_above_the_nearest_pair_eV": {"r2SCAN": -0.34}}]}}, "stable_charges_in_HSE06": [2, 1, 0, -1, -2, -3, -4], "charge_transition_levels": [{"transition": "(+2/+1)", "above_valence_band_eV": {"HSE06": 0.56}, "below_conduction_band_in_HSE06_eV": 2.64}, {"transition": "(+1/0)", "above_valence_band_eV": {"HSE06": 0.6, "r2SCAN": -0.25, "r2SCAN_in_the_large_cell": -0.29}, "below_conduction_band_in_HSE06_eV": 2.6}, {"transition": "(0/-1)", "above_valence_band_eV": {"HSE06": 1.06, "r2SCAN": 0.43, "r2SCAN_in_the_large_cell": 0.41}, "below_conduction_band_in_HSE06_eV": 2.14}, {"transition": "(-1/-2)", "above_valence_band_eV": {"HSE06": 1.71, "r2SCAN": 1.26, "r2SCAN_in_the_large_cell": 1.29}, "below_conduction_band_in_HSE06_eV": 1.49}, {"transition": "(-2/-3)", "above_valence_band_eV": {"HSE06": 2.16, "r2SCAN": 1.67, "r2SCAN_in_the_large_cell": 1.67}, "below_conduction_band_in_HSE06_eV": 1.04}, {"transition": "(-3/-4)", "above_valence_band_eV": {"HSE06": 3.13, "r2SCAN": 2.6, "r2SCAN_in_the_large_cell": 2.54}, "below_conduction_band_in_HSE06_eV": 0.07}], "parts_alone": {"Be_Ga": {"stable_charges_in_HSE06": [0, -1], "charge_transition_levels": [{"transition": "(0/-1)", "above_valence_band_eV": {"HSE06": 0.41, "r2SCAN": -0.09}, "below_conduction_band_in_HSE06_eV": 2.79}]}, "v_Ga": {"stable_charges_in_HSE06": [1, 0, -1, -2, -3], "charge_transition_levels": [{"transition": "(+1/0)", "above_valence_band_eV": {"HSE06": 0.72, "r2SCAN": 0.04, "r2SCAN_in_the_large_cell": 0.04}, "below_conduction_band_in_HSE06_eV": 2.48}, {"transition": "(0/-1)", "above_valence_band_eV": {"HSE06": 1.42, "r2SCAN": 0.98, "r2SCAN_in_the_large_cell": 1.0}, "below_conduction_band_in_HSE06_eV": 1.78}, {"transition": "(-1/-2)", "above_valence_band_eV": {"HSE06": 1.83, "r2SCAN": 1.36, "r2SCAN_in_the_large_cell": 1.35}, "below_conduction_band_in_HSE06_eV": 1.37}, {"transition": "(-2/-3)", "above_valence_band_eV": {"HSE06": 2.22, "r2SCAN": 1.74, "r2SCAN_in_the_large_cell": 1.74}, "below_conduction_band_in_HSE06_eV": 0.98}]}}, "states": [{"method": "HSE06", "charge": 2, "stable_for_fermi_levels_eV": [0.0, 0.56], "net_spin_μB": 2, "structure": "One N lies between the sites, with 1 N at 1.23 Å and 2 Ga at 2.10 to 2.11 Å. One N lies between the sites, with 1 N at 1.23 Å and 2 Ga at 2.11 Å. One Be lies on a 4-fold site of Ga, with 4 N at 1.77 to 1.82 Å. A 4-fold site of N is empty, 1.07 Å from the N, 2.26 Å from the N and 3.79 Å from the Be. A 4-fold site of Ga is empty, 1.67 Å from the N, 1.67 Å from the N and 3.25 Å from the Be. A 4-fold site of N is empty, 2.25 Å from the N, 1.06 Å from the N and 4.98 Å from the Be. Its largest moments, in μB, are 0.88 on N and 0.86 on N.", "energy_eV": {"HSE06": 7481.437}, "of_which_Kumagai_Oba_correction_eV": 0.18, "nearest_atoms": ["N 1.04 0.21 -0.39", "N 0.42 1.28 -0.39", "Be -1.98 -2.71 0.54", "N -2.17 -1.11 -0.18", "N -3.45 -3.53 -0.10", "N -1.95 -2.67 2.35", "N -0.48 -3.53 -0.10", "Ga 1.16 -0.76 -2.25", "Ga 2.93 0.26 0.55", "Ga -0.35 1.85 -2.27", "Ga 1.42 2.87 0.56", "N -0.37 0.10 2.71", "Ga 1.15 -3.00 0.62", "Ga -2.27 3.03 0.64", "N 2.99 2.04 -0.14"], "next_state_found": {"method": "HSE06", "higher_by_eV": {"HSE06": 0.48}, "net_spin_μB": 4, "structure": "One Be lies on a 4-fold site of Ga, with 4 N at 1.76 to 1.82 Å. A 4-fold site of Ga is empty, 3.25 Å from the Be. Of the host's other atoms, these have drawn together: N–N from 3.18 to 1.26 Å. Of the host's other atoms, these have drawn apart: Ga–N from 1.95 to 3.21 Å and N–Ga from 1.95 to 3.20 Å. Its largest moments, in μB, are 0.88 on N, 0.87 on N, 0.77 on N and 0.75 on N."}}, {"method": "HSE06", "charge": 1, "stable_for_fermi_levels_eV": [0.56, 0.6], "net_spin_μB": 1, "structure": "One N lies between the sites, with 1 N at 1.23 Å and 2 Ga at 2.09 to 2.10 Å. One N lies between the sites, with 1 N at 1.23 Å and 2 Ga at 2.09 to 2.10 Å. One Be lies on a 4-fold site of Ga, with 4 N at 1.76 to 1.83 Å. A 4-fold site of N is empty, 1.09 Å from the N, 2.26 Å from the N and 3.79 Å from the Be. A 4-fold site of Ga is empty, 1.70 Å from the N, 1.70 Å from the N and 3.25 Å from the Be. A 4-fold site of N is empty, 2.25 Å from the N, 1.08 Å from the N and 4.97 Å from the Be. Its largest moments, in μB, are 0.87 on N.", "energy_eV": {"HSE06": 7481.997}, "of_which_Kumagai_Oba_correction_eV": -0.071, "nearest_atoms": ["N 1.05 0.21 -0.41", "N 0.44 1.28 -0.41", "Be -1.99 -2.71 0.55", "N -2.18 -1.12 -0.17", "N -1.96 -2.67 2.35", "N -3.46 -3.54 -0.09", "N -0.48 -3.54 -0.10", "N -0.37 0.10 2.51", "Ga 1.15 -0.77 -2.25", "Ga -0.36 1.85 -2.26", "Ga 2.91 0.26 0.57", "Ga 1.41 2.86 0.57", "Ga 1.14 -3.00 0.64", "Ga -2.27 3.01 0.66", "N 2.99 2.04 -0.13"], "next_state_found": {"method": "HSE06", "higher_by_eV": {"HSE06": 0.24}, "net_spin_μB": 1, "structure": "One Be lies on a 4-fold site of Ga, with 4 N at 1.67 to 1.76 Å. A 4-fold site of Ga is empty, 3.19 Å from the Be. Of the host's other atoms, these have drawn together: N–N from 3.18 to 1.59 Å. Of the host's other atoms, these have drawn apart: N–Ga from 1.95 to 2.91 Å. Its largest moments, in μB, are 0.87 on N, 0.87 on N and -0.85 on N. With opposed moments it may be a broken-symmetry stand-in, in which case the true spin state and the gaps to other spins may differ."}}, {"method": "HSE06", "charge": 0, "stable_for_fermi_levels_eV": [0.6, 1.06], "net_spin_μB": 0, "structure": "One Be lies on a 4-fold site of Ga, with 4 N at 1.77 to 1.82 Å. A 4-fold site of Ga is empty, 3.25 Å from the Be. Its largest moments, in μB, are 0.86 on N, 0.86 on N, -0.86 on N and -0.86 on N. With opposed moments it may be a broken-symmetry stand-in, in which case the true spin state and the gaps to other spins may differ.", "energy_eV": {"HSE06": 7482.595}, "of_which_Kumagai_Oba_correction_eV": 0, "nearest_atoms": ["Be 1.62 0.01 0.01", "N 0.33 -0.98 -0.67", "N 1.58 1.71 -0.61", "N 3.07 -0.88 -0.61", "N 1.58 0.00 1.83", "N -1.63 2.06 -0.72", "N -3.43 -1.05 -0.73", "N -1.62 -0.01 2.19"], "next_state_found": {"method": "HSE06", "higher_by_eV": {"HSE06": 0.01}, "net_spin_μB": 2, "structure": "One Be lies on a 4-fold site of Ga, with 4 N at 1.77 to 1.82 Å. A 4-fold site of Ga is empty, 3.25 Å from the Be. Its largest moments, in μB, are 0.87 on N, 0.87 on N, 0.86 on N and -0.85 on N. With opposed moments it may be a broken-symmetry stand-in, in which case the true spin state and the gaps to other spins may differ."}}, {"method": "HSE06", "charge": -1, "stable_for_fermi_levels_eV": [1.06, 1.71], "net_spin_μB": 3, "structure": "One Be lies on a 4-fold site of Ga, with 4 N at 1.76 to 1.82 Å. A 4-fold site of Ga is empty, 3.25 Å from the Be. Its largest moments, in μB, are 0.86 on N, 0.83 on N, 0.82 on N and 0.17 on N.", "energy_eV": {"HSE06": 7483.652}, "of_which_Kumagai_Oba_correction_eV": 0.392, "nearest_atoms": ["Be -0.80 -1.41 0.01", "N -1.01 0.19 -0.68", "N 0.69 -2.23 -0.61", "N -2.30 -2.23 -0.61", "N -0.79 -1.37 1.83", "N 0.81 3.32 -0.66", "N 2.60 0.38 -0.72", "N 0.80 1.41 2.19"], "next_state_found": {"method": "HSE06", "higher_by_eV": {"HSE06": 0.02}, "net_spin_μB": 1, "structure": "One Be lies on a 4-fold site of Ga, with 4 N at 1.76 to 1.82 Å. A 4-fold site of Ga is empty, 3.25 Å from the Be. Its largest moments, in μB, are -0.87 on N, 0.84 on N and 0.83 on N. With opposed moments it may be a broken-symmetry stand-in, in which case the true spin state and the gaps to other spins may differ."}}, {"method": "HSE06", "charge": -2, "stable_for_fermi_levels_eV": [1.71, 2.16], "net_spin_μB": 2, "structure": "One Be lies on a 4-fold site of Ga, with 4 N at 1.76 to 1.82 Å. A 4-fold site of Ga is empty, 3.24 Å from the Be. Its largest moments, in μB, are 0.86 on N and 0.85 on N.", "energy_eV": {"HSE06": 7485.362}, "of_which_Kumagai_Oba_correction_eV": 1.1, "nearest_atoms": ["Be -0.80 -1.41 0.01", "N -1.02 0.19 -0.68", "N -0.79 -1.37 1.83", "N 0.69 -2.22 -0.61", "N -2.30 -2.24 -0.62", "N 0.81 3.37 -0.70", "N 0.81 1.39 2.07", "N 2.61 0.37 -0.73"], "next_state_found": {"method": "HSE06", "higher_by_eV": {"HSE06": 0.12}, "net_spin_μB": 2, "structure": "One Be lies on a 4-fold site of Ga, with 4 N at 1.76 to 1.83 Å. A 4-fold site of Ga is empty, 3.24 Å from the Be. Its largest moments, in μB, are 0.86 on N and 0.83 on N."}}, {"method": "HSE06", "charge": -3, "stable_for_fermi_levels_eV": [2.16, 3.13], "net_spin_μB": 1, "structure": "One Be lies on a 4-fold site of Ga, with 4 N at 1.75 to 1.83 Å. A 4-fold site of Ga is empty, 3.23 Å from the Be. Its largest moments, in μB, are 0.87 on N.", "energy_eV": {"HSE06": 7487.523}, "of_which_Kumagai_Oba_correction_eV": 2.136, "nearest_atoms": ["Be -0.80 -1.41 0.01", "N -1.03 0.18 -0.68", "N 0.69 -2.22 -0.61", "N -0.80 -1.37 1.83", "N -2.31 -2.24 -0.61", "N 2.52 0.40 -0.70", "N 0.79 3.41 -0.71", "N 0.78 1.41 2.13"], "next_state_found": {"method": "HSE06", "higher_by_eV": {"HSE06": 0.09}, "net_spin_μB": 1, "structure": "One Be lies on a 4-fold site of Ga, with 4 N at 1.76 to 1.85 Å. A 4-fold site of Ga is empty, 3.23 Å from the Be. Its largest moments, in μB, are 0.86 on N."}}, {"method": "HSE06", "charge": -4, "stable_for_fermi_levels_eV": [3.13, 3.2], "net_spin_μB": 0, "structure": "One Be lies on a 4-fold site of Ga, with 4 N at 1.66 to 1.88 Å. A 4-fold site of Ga is empty, 3.19 Å from the Be.", "energy_eV": {"HSE06": 7490.655}, "of_which_Kumagai_Oba_correction_eV": 3.552, "nearest_atoms": ["Be -0.78 -0.45 1.31", "N 0.64 0.37 1.02", "N -0.81 -2.21 0.69", "N -2.32 0.40 0.69", "N -0.87 -0.51 3.19", "N 0.78 2.48 -2.01", "N -0.97 -0.56 -2.04", "N 2.54 -0.56 -2.01"], "next_state_found": {"method": "HSE06", "higher_by_eV": {"HSE06": 0.04}, "net_spin_μB": 0, "structure": "One Be lies on a 4-fold site of Ga, with 4 N at 1.65 to 1.89 Å. A 4-fold site of Ga is empty, 3.16 Å from the Be."}}], "search": {"charges_tried": [-6, -5, -4, -3, -2, -1, 0, 1, 2, 3, 4], "r2SCAN_relaxations_in_the_small_cell": 605, "r2SCAN_relaxations_in_the_main_cell": 57, "HSE06_relaxations": 40}, "host_crystal": {"lattice": "relaxed in r²SCAN", "primitive_cell_Å": ["3.1830 0.0000 0.0000", "-1.5915 2.7566 0.0000", "0.0000 0.0000 5.1833"], "atoms_Å": ["Ga 0.0000 1.8377 0.0001", "Ga 1.5915 0.9189 2.5917", "N 0.0000 1.8377 1.9530", "N 1.5915 0.9189 4.5447"], "static_permittivity_in_r2SCAN_xx_yy_zz": [9.6, 9.6, 10.6], "supercells": {"small": {"atoms": 72, "nearest_image_Å": 9.9}, "main": {"atoms": 156, "nearest_image_Å": 12.6, "matrix": [[3, -1, 1], [-2, -3, 2], [1, -2, -2]], "k_point": [0.23, 0.27, 0.25]}, "large": {"atoms": 312, "nearest_image_Å": 16.4}}}, "notes_on_the_results": {"notes_with_values_in_HSE06_unless_they_name_another_method": ["Be_Ga–v_Ga(+2) is metastable: in r²SCAN the same atoms are 1.72 eV lower as another defect, which isn't counted and wasn't itself searched. There: One N lies on a 4-fold site of Ga, with 3 N at 1.54 to 1.59 Å. One Be lies 0.48 Å from a 4-fold site of Ga, with 3 N at 1.69 to 1.70 Å. A 4-fold site of N is empty, 2.09 Å from the N and 2.43 Å from the Be. Those two atoms are 3.72 Å apart.", "Be_Ga–v_Ga(+2) has more of the host's atoms off their sites than at -4, so its further carriers may be held by the rearranged host as much as by the defect.", "Be_Ga–v_Ga(+1) is metastable: in r²SCAN the same atoms are 1.14 eV lower as another defect, which isn't counted and wasn't itself searched. There: One N lies 0.49 Å from a 4-fold site of Ga, with 2 N at 1.47 Å. One Be lies 0.47 Å from a 4-fold site of Ga, with 3 N at 1.70 Å. A 4-fold site of N is empty, 1.98 Å from the N and 2.41 Å from the Be. Those two atoms are 3.76 Å apart. Its largest moments, in μB, are 0.65 on N and 0.11 on N.", "Be_Ga–v_Ga(+1) has more of the host's atoms off their sites than at -4, so its further carriers may be held by the rearranged host as much as by the defect.", "Be_Ga–v_Ga(0) is metastable: in r²SCAN the same atoms are 0.25 eV lower as another defect, which isn't counted and wasn't itself searched. There: One N lies 0.60 Å from a 4-fold site of Ga, with 1 N at 1.15 Å. One Be lies 0.44 Å from a 4-fold site of Ga, with 3 N at 1.70 to 1.72 Å. A 4-fold site of N is empty, 2.13 Å from the N and 3.97 Å from the Be. Those two atoms are 3.05 Å apart.", "Be_Ga–v_Ga(0) has another spin within 0.1 eV, so its spin is undecided.", "Be_Ga–v_Ga(-1) has another spin within 0.1 eV, so its spin is undecided.", "Be_Ga–v_Ga(-4) has a charge correction of 3.6 eV, so its energy is less sure.", "In r²SCAN, at some Fermi levels, the atoms of Be_Ga–v_Ga are lower as another defect of charge +2, which isn't counted. There: One N lies on a 4-fold site of Ga, with 3 N at 1.54 to 1.59 Å. One Be lies 0.48 Å from a 4-fold site of Ga, with 3 N at 1.69 to 1.70 Å. A 4-fold site of N is empty, 2.09 Å from the N and 2.43 Å from the Be. Those two atoms are 3.72 Å apart.", "Be_Ga–v_Ga(+1) has a state in which atoms of the host have joined or left their sites to take the further holes, which isn't counted. It would lie under the less positive charges for a Fermi level below 0.66 eV. The state that is given lies 0.06 eV above it.", "Be_Ga–v_Ga(+2) has a state in which atoms of the host have joined or left their sites to take the further holes, which isn't counted. It would lie under the less positive charges for a Fermi level below 1.14 eV. The state that is given lies 1.21 eV above it.", "Be_Ga–v_Ga(+3) has a state in which atoms of the host have joined or left their sites to take the further holes, which isn't counted. It would lie under the less positive charges for a Fermi level below 0.30 eV.", "Be_Ga–v_Ga(+4) has a state in which atoms of the host have joined or left their sites to take the further holes, which isn't counted. It would lie under the less positive charges for a Fermi level below 0.85 eV.", "v_Ga(+1) has another spin within 0.1 eV, so its spin is undecided.", "v_Ga(0) has another spin within 0.1 eV, so its spin is undecided.", "v_Ga(+2) has a state in which atoms of the host have joined or left their sites to take the further holes, which isn't counted. It would lie under the less positive charges for a Fermi level below 0.34 eV.", "v_Ga(+3) has a state in which atoms of the host have joined or left their sites to take the further holes, which isn't counted. It would lie under the less positive charges for a Fermi level below 0.28 eV."]}, "run_times": ["search of many r²SCAN relaxations, four at a time, in the small cell, 16 runs (71 to 72 atoms): 372 to 2,236 s each on 16 vCPUs (AMD EPYC, Intel Xeon).", "r²SCAN relaxation, in the main cell, 62 runs: 49 to 425 s each on 8 vCPUs (AMD EPYC).", "HSE06 band edges, in the primitive cell (4 atoms): 11 s on 32 vCPUs (AMD EPYC).", "r²SCAN band edges, in the primitive cell, 2 runs (4 atoms): 6 to 9 s each on 32 vCPUs (AMD EPYC).", "HSE06 relaxation, in the main cell, 41 runs: 6 to 20 s each on one H100.", "r²SCAN relaxation, in the large cell: 58 s on 32 vCPUs (AMD EPYC).", "r²SCAN relaxation, in the large cell, 7 runs: 7 to 13 s each on one H100."]}